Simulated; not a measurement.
{"formula": "MgNb2O6", "space_group": "Pbcn", "property": "relaxed structure and ground state", "method": {"name": "PBEsol", "program": "dft", "in_general": "The crystal is relaxed with density functional theory in a plane-wave PAW code, using PBEsol, a GGA functional, with spin. DFT starts from a learned potential's guess (PET-MAD or PET-OMat) where that lies near the starting structure, and from the starting structure too where the guess goes far. A few collinear magnetic orders are tried wherever a moment survives, and the relaxation keeps the starting symmetry unless such an order lowers it. All this is at 0 K, for perfectly ordered crystals, without zero-point energy, spin–orbit coupling, a Hubbard U or long-range dispersion forces."}, "values": {"volume_Å3_per_atom": 11.3, "density_g_per_cm3": 5.0, "formation_energy_eV_per_atom": -2.794, "band_gap_eV": 3.67, "least_direct_gap_eV": 3.67, "magnetic_order": "none"}, "structure": {"cell": {"a": 14.214, "b": 5.705, "c": 5.017}, "sites": [["Mg", "4c", 0, 0.1659, 0.25], ["Nb", "8d", 0.1601, 0.3173, 0.7475], ["O", "8d", 0.0794, 0.1155, 0.5911], ["O", "8d", 0.0963, 0.3953, 0.0721], ["O", "8d", 0.2442, 0.3751, 0.42]], "relaxed_in": "PBEsol", "starting_structure": "a measured one from the Crystallography Open Database", "before_relaxation": {"space_group": "Pbcn", "cell": {"a": 14.188, "b": 5.7, "c": 5.033}, "sites": [["Mg", "4c", 0, 0.1688, 0.25], ["Nb", "8d", 0.1599, 0.3181, 0.7462], ["O", "8d", 0.0796, 0.1163, 0.5923], ["O", "8d", 0.0955, 0.3944, 0.0679], ["O", "8d", 0.244, 0.3778, 0.4167]]}}, "measured": ["Measured at an unlisted temperature: a = 14.188 Å, b = 5.700 Å and c = 5.033 Å (Pagola et al., Journal of Solid State Chemistry, 1997; COD 9012222). The relaxed volume is 0.1% smaller. In the measured cell, the relaxed fractional coordinates put every atom within 0.03 Å of its measured place."], "notes_on_the_results": {"notes": ["Relaxed MgNb₂O₆: space group Pbcn, 36 atoms in the primitive cell, 11.30 Å³ per atom, 5.00 g/cm³", "Neighbours: Mg has 6 O (2 at 2.07, 2 at 2.09 and 2 at 2.12 Å) [MgO₆ octahedron, angles 81 to 103°]. Nb has 6 O at 1.80 to 2.29 Å [NbO₆ octahedron, uneven bonds, angles 75 to 106°]. O1 has 1 Nb at 1.80 Å and 2 Mg at 2.07 and 2.12 Å. O2 has 2 Nb at 1.92 and 2.07 Å and 1 Mg at 2.09 Å. O3 has 3 Nb (1 at 1.95, 1 at 2.06 and 1 at 2.29 Å). The shortest Mg–Mg distance is 3.14 Å, Nb–Nb 3.26 Å and Mg–Nb 3.49 Å.", "Formation energy: −2.794 eV per atom, from hcp Mg (space group P6_3/mmc), bcc Nb (space group Im-3m) and O₂ molecules.", "Magnetism: no moments survive from a start with parallel spins.", "Band gap (PBEsol): 3.67 eV, direct, at Γ."]}, "run_times": {"this_calculation": ["The learned potential PET-MAD, first guess at the structure, which DFT may not use (36 atoms): 94 s on 4 vCPUs (AMD EPYC).", "PBEsol single point, 2 runs (36 atoms): 18 s (100 k-points) and 26 s (24 k-points, spin-polarised) on 4 vCPUs (AMD EPYC).", "PBEsol relaxation (36 atoms, 24 k-points, 6 steps): 11 s on 16 vCPUs (Intel Xeon).", "PBEsol single point with band energies (36 atoms, 24 k-points, bands at 47 k-points): 12 s on 16 vCPUs (Intel Xeon).", "PBEsol single point with band energies (36 atoms, 24 k-points, bands at 19 k-points): 13 s on 4 vCPUs (AMD EPYC).", "Together these used 16 vCPU-minutes."]}}